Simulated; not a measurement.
{"formula": "Na2WO4", "space_group": "Fd-3m", "property": "phonon spectrum", "method": {"name": "harmonic phonons by finite displacements in r²SCAN", "program": "The DFT code for the forces and phonopy 4.13 for the interpolation, with our own scripts for the force constants and sums", "known_error": "In our tests of r²SCAN on insulators without moments, the highest optical frequency at Γ, without any longitudinal shift, was typically 1.3% from the measured one (91 crystals) and the entropy at 298 K 1.2% (62), with nine in ten within about 6 and 4%, but one soft polar mode was 30% too low."}, "notes": ["The force constants are from frozen waves at 6 distinct wavevectors, on a superlattice that is at least 18 Å across.", "The LO–TO splitting is from Born charges and ε∞ found by perturbation theory with r²SCAN.", "The sums over the modes are given whether or not the crystal survives to each temperature, and leave out anharmonicity and thermal expansion.", "An instability between the calculated wavevectors could be missed, as could a weak one to a uniform strain.", "The Debye temperature is that of a Debye spectrum with the same mean frequency, and can lie far from the usual one, which rests on the sound waves.", "The dispersion's lines are in the reciprocal axes of the conventional cell, and run from Γ up to the wave that doubles the primitive cell. A point with * is interpolated, which is least sure for the lowest branches, and can make a real mode imaginary. At ζ = 0 the longitudinal modes have their shift for that direction.", "The values leave out spin–orbit coupling.", "The remaining notes are on the crystal's structure and ground state.", "In a wide-gap oxide of Ti, V, Nb, Ta, Mo or W, the gap in r²SCAN is typically 0 to 15% below the measured edge of absorption, by our tests."], "caution": "The crystal's structure or ground state is in some doubt; see the notes after the results.", "structure": {"origin_choice": 2, "cell": {"a": 9.089}, "sites": [["Na", "16c", 0, 0, 0], ["W", "8b", 0.375, 0.375, 0.375], ["O", "32e", 0.2617, 0.2617, 0.2617]], "relaxed_in": "r²SCAN", "starting_structure": "a measured one from the Crystallography Open Database"}, "values": {"has_imaginary_modes": false, "highest_frequency_cm-1": 942, "optical_frequencies_at_gamma_cm-1": [95, 95, 95, 131, 131, 131, 170, 170, 170, 175, 175, 175, 206, 206, 229, 229, 229, 244, 244, 244, 285, 300, 300, 300, 316, 316, 380, 380, 380, 386, 386, 818, 818, 818, 833, 833, 833, 937, 942], "frequencies_at_zone_boundary_cm-1": {"L": [62, 62, 85, 85, 89, 105, 115, 135, 135, 179, 179, 186, 186, 207, 210, 210, 213, 218, 228, 229, 229, 236, 236, 256, 299, 299, 339, 339, 351, 367, 367, 373, 373, 390, 825, 825, 826, 826, 833, 905, 936, 940], "X": [70, 70, 84, 84, 99, 99, 148, 148, 171, 171, 175, 175, 178, 178, 210, 210, 212, 212, 234, 234, 241, 241, 242, 242, 310, 310, 352, 352, 356, 356, 357, 357, 362, 362, 812, 812, 840, 840, 880, 880, 936, 936]}, "dispersion_cm-1": {"(ζ, 0, 0)": {"ζ = 0": [0, 0, 0, 95, 95, 95, 131, 131, 131, 170, 170, 175, 175, 175, 178, 206, 206, 229, 229, 244, 244, 244, 252, 285, 300, 300, 316, 316, 344, 380, 380, 380, 386, 386, 818, 818, 818, 833, 833, 905, 937, 942], "ζ = 1/2": [43, 43, 76, 91, 93, 93, 138, 138, 147, 154, 154, 183, 190, 201, 205, 205, 213, 222, 222, 232, 242, 242, 245, 266, 303, 303, 326, 330, 347, 371, 371, 373, 378, 382, 815, 815, 836, 836, 840, 901, 936, 940], "ζ = 1": [70, 70, 84, 84, 99, 99, 148, 148, 171, 171, 175, 175, 178, 178, 210, 210, 212, 212, 234, 234, 241, 241, 242, 242, 310, 310, 352, 352, 356, 356, 357, 357, 362, 362, 812, 812, 840, 840, 880, 880, 936, 936]}, "(ζ, ζ, 0)": {"ζ = 0": [0, 0, 0, 95, 95, 95, 131, 131, 131, 170, 170, 175, 175, 175, 178, 206, 206, 229, 229, 244, 244, 244, 252, 285, 300, 300, 316, 316, 344, 380, 380, 380, 386, 386, 818, 818, 818, 833, 833, 905, 937, 942], "ζ = 1/2": [61, 63, 84, 86, 88, 101, 127, 140, 150, 151, 169, 192, 198, 201, 204, 208, 211, 221, 227, 228, 231, 237, 246, 254, 299, 307, 339, 340, 351, 365, 366, 373, 374, 374, 818, 822, 828, 828, 850, 901, 935, 939], "ζ = 1": [70, 70, 84, 84, 99, 99, 148, 148, 171, 171, 175, 175, 178, 178, 210, 210, 212, 212, 234, 234, 241, 241, 242, 242, 310, 310, 352, 352, 356, 356, 357, 357, 362, 362, 812, 812, 840, 840, 880, 880, 936, 936]}, "(ζ, ζ, ζ)": {"ζ = 0": [0, 0, 0, 95, 95, 95, 131, 131, 131, 170, 170, 175, 175, 175, 178, 206, 206, 229, 229, 244, 244, 244, 252, 285, 300, 300, 316, 316, 344, 380, 380, 380, 386, 386, 818, 818, 818, 833, 833, 905, 937, 942], "ζ = 1/4*": [40, 40, 65, 91, 91, 97, 121, 139, 139, 157, 157, 190, 191, 199, 199, 205, 205, 226, 226, 238, 240, 240, 241, 271, 299, 299, 326, 326, 349, 374, 374, 381, 381, 383, 820, 820, 825, 831, 831, 906, 936, 941], "ζ = 1/2": [62, 62, 85, 85, 89, 105, 115, 135, 135, 179, 179, 186, 186, 207, 210, 210, 213, 218, 228, 229, 229, 236, 236, 256, 299, 299, 339, 339, 351, 367, 367, 373, 373, 390, 825, 825, 826, 826, 833, 905, 936, 940]}}, "density_of_states": {"bin_width_cm-1": 50, "percent_of_modes": [1, 12, 8, 12, 23, 2, 9, 14, 0, 0, 0, 0, 0, 0, 0, 0, 11, 3, 6]}, "mean_frequency_cm-1": 345, "mean_frequency_by_element_cm-1": {"Na": 200, "W": 193, "O": 455}, "debye_temperature_of_the_mean_frequency_K": 662, "widest_gap_cm-1": 422, "branch_groups": [{"branches": 6, "range_cm-1": [0, 106], "kinetic_energy_percent": {"W": 75, "O": 19}}, {"branches": 18, "range_cm-1": [115, 285], "kinetic_energy_percent": {"Na": 63, "O": 35}}, {"branches": 10, "range_cm-1": [298, 390], "kinetic_energy_percent": {"O": 93}}, {"branches": 6, "range_cm-1": [812, 906], "kinetic_energy_percent": {"O": 88, "W": 12}}, {"branches": 2, "range_cm-1": [935, 942], "kinetic_energy_percent": {"O": 100}}], "zero_point_energy_meV_per_atom": 64.2, "vibrational_free_energy_meV_per_atom": {"50 K": 64, "100 K": 62, "200 K": 50, "298 K": 31, "600 K": -66, "1000 K": -249}, "vibrational_entropy_J_per_K_mol_atoms": {"50 K": 1.8, "100 K": 6.3, "200 K": 15.5, "298 K": 22.7, "600 K": 37.7, "1000 K": 49.8}, "isochoric_heat_capacity_J_per_K_mol_atoms": {"50 K": 3.7, "100 K": 9.8, "200 K": 16.4, "298 K": 19.4, "600 K": 23.0, "1000 K": 24.2}, "isochoric_specific_heat_at_298_K_J_per_g_K": 0.463, "mean_on_site_force_constant_N_per_m": {"Na": 58, "W": 1056, "O": 272}, "rms_displacement_along_one_axis_at_298_K_Å": {"Na": 0.108, "W": 0.079, "O": 0.102}, "rms_displacement_along_one_axis_at_0_K_Å": {"Na": 0.063, "W": 0.031, "O": 0.061}}, "measured": ["The measured heat capacity is 19.97 J/(K·mol of atoms), at 298 K (quoted on the web site chemeo.com).", "The measured standard entropy is 23.01 J/(K·mol of atoms), with the heat capacity extrapolated below 51 K, at 298 K, by low-temperature calorimetry (assessed by Benalia et al., Journal of Physical and Chemical Reference Data, 2023).", "The measured highest Raman-active phonon that isn't an LO mode is 925 cm⁻¹, at room temperature, by Raman spectroscopy (Ubaldini et al., Molecules, 2023).", "A measured heat capacity is at constant pressure, and so tends to lie above one at constant volume. It also includes any share of the spins and of the conduction electrons.", "A measured entropy includes any share of the spins and of the conduction electrons, and what expansion adds, which a value at a fixed volume leaves out.", "A measured frequency includes anharmonicity, which a harmonic one leaves out, and a mode that the measurement doesn't see can lie higher.", "Measured: heat capacity 139.8 J/(mol K) (298 K).", "Measured: heat capacity 140 J/(mol K), or 20 J/(K·mol of atoms).", "Measured: heat capacity 139.8 J/(mol K) (298 K, NIST-JANAF assessment of calorimetric data).", "Measured: highest zone-centre phonon 925 cm⁻¹ (cubic spinel, powder, 300 K, Raman spectroscopy).", "Measured: highest zone-centre phonon 930 cm⁻¹ (cubic spinel, ceramic, Raman spectroscopy).", "Measured: standard entropy 38.6 cal/(mol K) (298 K).", "Measured: standard entropy 161 J/(mol K) (cubic, 298 K).", "Measured: standard entropy 161 J/(mol K)."], "ground_state": {"method": "r²SCAN", "program": "dft", "energy_above_hull_meV_per_atom": 0, "magnetic_order": "none"}, "notes_on_the_results": {"notes": ["The optical frequencies at Γ are without the shift of the longitudinal modes, which takes none above the highest.", "The zone's boundary is listed only where a wave doubles the cell. The softest mode there has 74% of its kinetic energy on W and 20% on O, and moves the atoms mostly across the wavevector. Na moves furthest.", "The remaining notes are on the crystal's structure and ground state.", "Learned potentials relaxed some other structures of this formula and put them higher, and DFT didn't calculate them, so one may still be lower."]}, "run_times": {"this_property": ["r²SCAN single point, 5 runs (14 atoms, 4×4×4 k-mesh): 7 to 19 s each on 4 vCPUs (AMD EPYC), summing to 65 s.", "r²SCAN single point, 24 runs: from 9 s (28 atoms, 32 k-points) to 28 s (56 atoms, 16 k-points) on 16 vCPUs, summing to 7.5 min.", "r²SCAN DFPT permittivity and Born charges with their ground state (14 atoms, 4×4×4 k-mesh, further k-points of its own for the field's response): 15 s on 4 vCPUs (AMD EPYC).", "phonopy, phonon spectrum and thermal properties from given force constants (14 atoms): 3 s on 4 vCPUs (AMD EPYC).", "phonopy, phonon density of states from given force constants (14 atoms): 3 s on 4 vCPUs (Intel Xeon).", "phonopy, phonon dispersion from given force constants (14 atoms): 2 s on 4 vCPUs (AMD EPYC).", "Together these used 2.1 vCPU-hours."]}}